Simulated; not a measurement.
{"formula": "TiNbSn4", "space_group": "I4/mcm", "property": "Mössbauer parameters", "of": {"nucleus": "119Sn"}, "method": {"name": "r²SCAN", "program": "dft", "known_error": "In our tests its isomer shifts missed 27 measured ones by 0.12 mm/s on average, and its splittings were typically a quarter off, and too large for tin(II)."}, "notes": ["The parameters are for atoms at rest. Velocities are for the γ ray of 23.87 keV. The splitting has the sign of eQVzz, for the excited level's tabulated quadrupole moment Q of −132 mb (Stone, IAEA, INDC(NDS)-0833, 2021).", "The isomer shift is against CaSnO₃ or SnO₂, from the density at the nucleus by a straight line that is fitted to the measured shifts of 27 sites. How well it ranks similar crystals hasn't been tested.", "Spin–orbit coupling is left out, which can move the gradients at and beside Sn. In our tests it moved some heavy elements' by next to nothing, and Bi's in Bi₂Se₃ by over half.", "The remaining notes are on the crystal's structure and ground state.", "r²SCAN puts grey tin, the reference for Sn, about 0.1 eV per atom too far below white tin, the metal (against the real difference in Mehl et al., arXiv:2010.07168). So a metal's formation energy can be about 0.1 eV too high for each Sn atom, as our fit to measured intermetallics also finds, with a wide scatter. That changes its energy above the hull only where elemental Sn is a competing phase."], "structure": {"cell": {"a": 6.923, "c": 11.332}, "sites": [["Ti", "4c", 0, 0, 0], ["Nb", "4a", 0, 0, 0.25], ["Sn", "16l", 0.1579, 0.6579, 0.1321]], "relaxed_in": "r²SCAN", "starting_structure": "a calculated one from the Alexandria database"}, "values": {"sites": {"Sn": {"isomer_shift_mm_per_s": 2.08, "quadrupole_splitting_mm_per_s": 1.97, "Vzz_1e21_V_per_m2": -23.1, "asymmetry": 0.4, "Vzz_axis": "at right angles to c"}}}, "ground_state": {"method": "r²SCAN", "program": "dft", "energy_above_hull_meV_per_atom": 48, "magnetic_order": "none"}, "notes_on_the_results": {"notes": ["By Löwdin's projections, Sn's valence shell holds 1.44 s and 2.68 p electrons, of which the p orbital along the axis of Vzz holds 1.07 electrons, and the two across it 0.81 each on average. These counts move charge from anions to cations, so they compare only between sites with like neighbours, and to about 0.03 electron. In our tests such counts followed large changes of a gradient, but not always those of about 10%. In a few test crystals an s electron was worth about +3.6 mm/s of shift, and a p electron −0.4."]}, "run_times": {"this_property": ["r²SCAN single point with electric field gradients (12 atoms, 9×9×9 k-mesh): 11 s on 16 vCPUs (AMD EPYC).", "r²SCAN single point with electric field gradients (12 atoms, 7×7×7 k-mesh): 16 s on 4 vCPUs (AMD EPYC).", "r²SCAN single point (12 atoms, 7×7×7 k-mesh): 24 s on 4 vCPUs (AMD EPYC).", "Together these used 5.6 vCPU-minutes."]}}